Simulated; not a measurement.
{"material": "Ni₃Si on H-terminated diamond(110)", "family": "contacts to diamond", "design": {"semiconductor": "diamond", "face": "(110)", "contact": "Ni3Si", "termination": "H"}, "name": "Ni₃Si on H-terminated diamond(110)", "semiconductor": "diamond", "semiconductor_face": "(110)", "contact": "Ni3Si", "contact_structure": "Cu₃Au type", "contact_space_group": "Pm-3m", "spin": "none, so any magnetic order is left out", "terminating_element": "H", "segregated_element": null, "method": "Periodic cells of alternating semiconductor and contact, each with two interfaces and its own orientation of the contact, which takes the strain. The learned potential PET-MAD chose each cell's endings and arrangement. Our DFT code then relaxed all but the semiconductor's middle in r²SCAN (PAW, 480 eV). A barrier joins r²SCAN's Fermi level to the bulk's HSE06 band edges through the electrostatic potential in that middle, with spin–orbit coupling in the valence edge. It and the interface energy are means of the cell's two interfaces. The interface energy is against the bulk semiconductor and the strained contact, whose strain energy is the learned potential's, at the chemical potentials given, which are in the middle of any range that is left free, and against the pure element for any added atoms. That with no reservoir has each cell at the potentials that favour it least, of those that the two crystals allow. A relaxation has settled once its forces are under 0.12 eV/Å and the next step promises under 0.03 eV, or once they are under 0.35 eV/Å and two steps have gained under 0.03 eV.", "check_against_measurements": {"summary": "This method failed its comparison with measurements on such contacts. Against published hole barriers of 38 contacts on bare or terminated diamond, it was 0.62 eV off (root mean square), and 0.31 eV too high on average. The difference between two contacts or terminations was 0.66 eV off, which ties with the 0.67 eV of predicting none. Compounds and interface energies are unchecked. That comparison came before terminated faces were made to keep their order, and a rerun of most of those cases was no better. The calculated gap is 5.30 eV, against a measured 5.47 (as quoted by Baumann and Nemanich, Journal of Applied Physics 83, 2072, 1998). So these values are this method's, and aren't known to be a real contact's.", "properties": {}}, "notes": ["every interface is clean and at 0 K; the search lets the outer 3 to 4 Å of each crystal mix, which for a reactive metal can take up most or all of the contact, as that may be only 11 Å thick", "the search is short and can miss the lowest arrangement, and the barriers have no image lowering or band bending", "the k-mesh is shifted to leave out the zone's centre, so states at a band's very edge aren't sampled; a negative barrier means that the Fermi level lies in the band, and its size is rough", "VASP supplied the band edges' small steps from the k-mesh to the true extrema, and the spin–orbit shift", "each face has one terminating atom for each of its outer atoms, and the search favoured arrangements that keep that layer on it under the contact"], "caution": "Some of these results are doubtful; see the notes after them.", "electron_barrier_eV": 4.85, "hole_barrier_eV": 0.44, "hse06_band_gap_eV": 5.3, "interface_energy_J_per_m2": 1.11, "interface_energy_with_no_reservoir_J_per_m2": 1.41, "values_are": "means over the cells", "cells_without_a_result": 0, "barrier_standard_error_eV": 0.08, "barrier_standard_error_is": "from the 0.14 eV by which such a contact's cells usually scatter", "chemical_potentials_against_the_elements_eV": {"C": 0.0, "Ni": -0.29, "Si": -0.87}, "cells": [{"contact_face": "(100)", "contact_strains_percent": [2.8, -3.1], "area_angstrom2": 35.9, "formula": "C128H16Ni39Si15", "electron_barrier_eV": 4.82, "hole_barrier_eV": 0.47, "interface_energy_J_per_m2": 1.17, "k_mesh": [6, 4, 1], "largest_force_eV_per_angstrom": 0.277, "relaxation_settled": true, "thickest_mixed_layer_angstrom": 0.0, "contact_atoms": 54, "contact_atoms_over_3.6_angstrom_from_the_semiconductors": 54, "structure_from_the_learned_potential": {"lattice_angstrom": [[-5.035, 0.0, 0.0], [-2.518, -7.121, 0.0], [0.581, 3.514, 40.266]], "species": ["Ni", "Ni", "Ni", "Ni", "Ni", "Ni", "Si", "Si", "Si", "Ni", "Ni", "Ni", "H", "H", "H", "H", "H", "H", "H", "H", "C", "C", "C", "C", "C", "C", "C", "C", "C", "C", "C", "C", "C", "C", "C", "C", "C", "C", "C", "C", "C", "C", "C", "C", "C", "C", "C", "C", "C", "C", "C", "C", "C", "C", "C", "C", "C", "C", "C", "C", "C", "C", "C", "C", "C", "C", "C", "C", "C", "C", "C", "C", "C", "C", "C", "C", "C", "C", "C", "C", "C", "C", "C", "C", "C", "C", "C", "C", "C", "C", "C", "C", "C", "C", "C", "C", "C", "C", "C", "C", "C", "C", "C", "C", "C", "C", "C", "C", "C", "C", "C", "C", "C", "C", "C", "C", "C", "C", "C", "C", "C", "C", "C", "C", "C", "C", "C", "C", "C", "C", "C", "C", "C", "C", "C", "C", "C", "C", "C", "C", "C", "C", "C", "C", "C", "C", "C", "C", "H", "H", "H", "H", "H", "H", "H", "H", "Ni", "Ni", "Ni", "Si", "Si", "Si", "Ni", "Ni", "Ni", "Ni", "Ni", "Ni", "Ni", "Ni", "Ni", "Si", "Si", "Si", "Ni", "Ni", "Ni", "Ni", "Ni", "Ni", "Ni", "Ni", "Ni", "Si", "Si", "Si", "Ni", "Ni", "Ni", "Ni", "Ni", "Ni", "Ni", "Ni", "Ni", "Si", "Si", "Si"], "cartesian_positions_angstrom": [[-3.145, -3.718, -14.924], [-3.144, -1.345, -14.922], [-5.662, -6.092, -14.922], [-3.144, -6.093, -14.924], [-5.663, -3.718, -14.923], [-0.626, -1.344, -14.92], [-4.395, -0.159, -13.292], [-1.887, -2.531, -13.293], [-4.401, -4.906, -13.293], [-1.89, -4.907, -13.171], [-4.408, -2.536, -13.166], [-1.885, -0.157, -13.165], [-2.52, -3.879, -10.32], [-3.779, -2.349, -10.322], [-6.287, -5.905, -10.321], [-3.777, -5.909, -10.322], [-1.248, -2.354, -10.316], [-5.039, -3.866, -10.329], [-5.036, -0.307, -10.317], [-2.511, -0.316, -10.321], [-2.521, -4.471, -9.401], [-6.294, -5.317, -9.398], [-3.776, -1.757, -9.401], [-5.034, -0.904, -9.401], [-3.782, -5.32, -9.401], [-1.255, -1.759, -9.399], [-2.515, -0.908, -9.4], [-5.037, -4.462, -9.412], [-6.294, -6.234, -8.172], [-3.771, -6.235, -8.176], [-5.032, 0.002, -8.17], [-2.52, -3.556, -8.174], [-3.779, -2.675, -8.177], [-5.039, -3.556, -8.179], [-1.262, -2.673, -8.174], [-5.033, -7.114, -8.173], [-3.777, -1.784, -6.918], [-3.781, -5.345, -6.915], [-5.038, -4.453, -6.922], [-6.298, -5.34, -6.915], [-5.036, -0.895, -6.915], [-2.523, -4.455, -6.92], [-2.522, -0.89, -6.917], [-1.263, -1.78, -6.916], [-5.035, -7.124, -5.657], [-7.553, -7.125, -5.658], [-2.518, -3.564, -5.663], [-1.258, -2.675, -5.662], [-3.776, -6.234, -5.657], [-6.294, -6.235, -5.661], [-5.035, -3.565, -5.663], [-3.777, -2.674, -5.661], [-6.292, -5.342, -4.405], [-5.03, -0.894, -4.401], [-2.515, -4.453, -4.404], [-3.776, -5.34, -4.403], [-5.035, -4.451, -4.403], [-2.51, -0.894, -4.401], [-1.252, -1.785, -4.405], [-3.77, -1.782, -4.405], [-5.036, -3.561, -3.147], [-6.294, -6.231, -3.147], [-2.518, -3.561, -3.147], [-3.777, -6.231, -3.147], [-2.518, 0.0, -3.147], [-3.777, -2.67, -3.147], [0.0, 0.0, -3.147], [-1.259, -2.67, -3.147], [-3.777, -1.78, -1.888], [-5.036, -4.451, -1.888], [-1.259, -1.78, -1.888], [-2.518, -4.451, -1.888], [-3.777, -5.341, -1.888], [-2.518, -0.89, -1.888], [-6.294, -5.341, -1.888], [-5.036, -0.89, -1.888], [-2.518, 0.0, -0.629], [-3.777, -2.67, -0.629], [0.0, 0.0, -0.629], [-1.259, -2.67, -0.629], [-2.518, -3.561, -0.629], [-3.777, -6.231, -0.629], [-5.036, -3.561, -0.629], [-6.294, -6.231, -0.629], [-3.777, -5.341, 0.629], [-2.518, -0.89, 0.629], [-6.294, -5.341, 0.629], [-5.036, -0.89, 0.629], [-1.259, -1.78, 0.629], [-2.518, -4.451, 0.629], [-3.777, -1.78, 0.629], [-5.036, -4.451, 0.629], [-2.518, -3.561, 1.888], [-3.777, -6.231, 1.888], [-5.036, -3.561, 1.888], [-6.294, -6.231, 1.888], [0.0, 0.0, 1.888], [-1.259, -2.67, 1.888], [-2.518, 0.0, 1.888], [-3.777, -2.67, 1.888], [-1.259, -1.78, 3.147], [-2.518, -4.451, 3.147], [-3.777, -1.78, 3.147], [-5.036, -4.451, 3.147], [-6.294, -5.341, 3.147], [-5.036, -0.89, 3.147], [-3.777, -5.341, 3.147], [-2.518, -0.89, 3.147], [-2.516, -7.12, 4.404], [-5.033, -7.121, 4.402], [-2.52, -3.558, 4.402], [-5.038, -3.563, 4.404], [-3.781, -2.67, 4.402], [-1.259, -2.67, 4.403], [-3.775, -6.23, 4.403], [-6.292, -6.229, 4.404], [-5.038, -0.89, 5.661], [-2.516, -4.451, 5.659], [-2.521, -0.889, 5.659], [-5.031, -4.45, 5.663], [-3.774, -5.343, 5.662], [-1.262, -1.78, 5.66], [-3.779, -1.781, 5.66], [-6.29, -5.339, 5.662], [-3.777, -2.667, 6.919], [-6.294, -6.231, 6.919], [-2.519, -3.562, 6.919], [-2.518, -0.002, 6.919], [0.0, -0.002, 6.922], [-3.777, -6.231, 6.922], [-5.034, -3.561, 6.921], [-1.259, -2.671, 6.918], [-2.525, -4.456, 8.177], [-6.3, -5.337, 8.178], [-5.032, -0.895, 8.18], [-3.77, -1.775, 8.179], [-3.783, -5.341, 8.183], [-2.512, -0.891, 8.181], [-5.041, -4.453, 8.18], [-1.256, -1.778, 8.178], [-6.297, -6.249, 9.408], [-2.518, -3.539, 9.401], [-2.518, -7.104, 9.409], [-3.776, -2.687, 9.406], [-3.777, -6.252, 9.412], [-5.039, -7.101, 9.41], [-5.032, -3.545, 9.412], [-1.256, -2.692, 9.405], [-6.297, -5.659, 10.331], [-3.777, -5.66, 10.331], [-3.777, -2.095, 10.324], [-5.036, -0.572, 10.331], [-2.52, -4.136, 10.317], [-2.518, -0.568, 10.332], [-5.03, -4.137, 10.332], [-1.252, -2.101, 10.327], [-6.337, -6.128, 13.145], [-1.301, -1.388, 13.152], [-3.822, -3.765, 13.158], [-3.818, -6.135, 13.283], [-3.816, -1.386, 13.287], [-6.334, -3.76, 13.288], [-5.078, -0.2, 14.906], [-2.562, -2.574, 14.91], [-2.562, -4.948, 14.911], [-2.562, -0.199, 14.906], [-5.079, -2.573, 14.911], [-5.08, -4.949, 14.912], [-6.339, -6.137, 16.653], [-3.82, -3.762, 16.654], [-1.303, -1.387, 16.652], [-3.817, -6.135, 16.67], [-6.335, -3.762, 16.67], [-3.817, -1.387, 16.669], [-2.562, -0.201, 18.392], [-2.562, -4.949, 18.392], [-5.08, -2.575, 18.391], [-5.08, -4.95, 18.391], [-2.562, -2.576, 18.392], [-5.08, -0.202, 18.392], [-6.339, -6.137, 20.128], [-3.822, -3.763, 20.127], [-1.304, -1.39, 20.128], [-3.819, -6.137, 20.128], [-6.336, -3.763, 20.128], [-3.819, -1.389, 20.128], [-2.563, -0.203, 21.863], [-2.563, -4.95, 21.863], [-5.081, -2.577, 21.863], [-5.081, -4.951, 21.864], [-2.563, -2.577, 21.863], [-5.081, -0.204, 21.863], [-6.341, -6.138, 23.601], [-3.822, -3.766, 23.601], [-1.304, -1.392, 23.601], [-3.819, -6.138, 23.586], [-6.337, -3.765, 23.586], [-3.819, -1.391, 23.586]]}, "structure_relaxed_in_r2scan": {"lattice_angstrom": [[-5.035, 0.0, 0.0], [-2.518, -7.121, 0.0], [0.582, 3.517, 40.304]], "species": ["Ni", "Ni", "Ni", "Ni", "Ni", "Ni", "Si", "Si", "Si", "Ni", "Ni", "Ni", "H", "H", "H", "H", "H", "H", "H", "H", "C", "C", "C", "C", "C", "C", "C", "C", "C", "C", "C", "C", "C", "C", "C", "C", "C", "C", "C", "C", "C", "C", "C", "C", "C", "C", "C", "C", "C", "C", "C", "C", "C", "C", "C", "C", "C", "C", "C", "C", "C", "C", "C", "C", "C", "C", "C", "C", "C", "C", "C", "C", "C", "C", "C", "C", "C", "C", "C", "C", "C", "C", "C", "C", "C", "C", "C", "C", "C", "C", "C", "C", "C", "C", "C", "C", "C", "C", "C", "C", "C", "C", "C", "C", "C", "C", "C", "C", "C", "C", "C", "C", "C", "C", "C", "C", "C", "C", "C", "C", "C", "C", "C", "C", "C", "C", "C", "C", "C", "C", "C", "C", "C", "C", "C", "C", "C", "C", "C", "C", "C", "C", "C", "C", "C", "C", "C", "C", "H", "H", "H", "H", "H", "H", "H", "H", "Ni", "Ni", "Ni", "Si", "Si", "Si", "Ni", "Ni", "Ni", "Ni", "Ni", "Ni", "Ni", "Ni", "Ni", "Si", "Si", "Si", "Ni", "Ni", "Ni", "Ni", "Ni", "Ni", "Ni", "Ni", "Ni", "Si", "Si", "Si", "Ni", "Ni", "Ni", "Ni", "Ni", "Ni", "Ni", "Ni", "Ni", "Si", "Si", "Si"], "cartesian_positions_angstrom": [[-3.142, -3.72, -14.941], [-3.143, -1.345, -14.948], [-5.661, -6.092, -14.94], [-3.144, -6.094, -14.941], [-5.659, -3.718, -14.94], [-0.625, -1.345, -14.93], [-4.401, -0.159, -13.351], [-1.885, -2.532, -13.351], [-4.401, -4.906, -13.35], [-1.885, -4.906, -13.154], [-4.388, -2.534, -13.149], [-1.896, -0.156, -13.149], [-2.516, -3.881, -10.34], [-3.786, -2.349, -10.339], [-6.293, -5.904, -10.341], [-3.777, -5.904, -10.342], [-1.254, -2.354, -10.327], [-5.043, -3.886, -10.338], [-5.036, -0.307, -10.336], [-2.512, -0.315, -10.346], [-2.518, -4.47, -9.419], [-6.297, -5.321, -9.415], [-3.778, -1.758, -9.416], [-5.037, -0.905, -9.421], [-3.778, -5.32, -9.416], [-1.258, -1.759, -9.412], [-2.518, -0.907, -9.423], [-5.036, -4.472, -9.416], [-6.294, -6.239, -8.189], [-3.778, -6.239, -8.19], [-5.037, -0.0, -8.187], [-2.518, -3.559, -8.188], [-3.777, -2.676, -8.191], [-5.034, -3.556, -8.188], [-1.259, -2.675, -8.187], [-5.035, -7.121, -8.19], [-3.777, -1.78, -6.93], [-3.779, -5.342, -6.93], [-5.038, -4.447, -6.924], [-6.295, -5.342, -6.929], [-5.036, -0.887, -6.924], [-2.521, -4.45, -6.924], [-2.518, -0.887, -6.922], [-1.256, -1.779, -6.929], [-5.033, -7.119, -5.665], [-7.552, -7.122, -5.665], [-2.517, -3.559, -5.667], [-1.26, -2.665, -5.668], [-3.778, -6.226, -5.667], [-6.295, -6.227, -5.668], [-5.034, -3.559, -5.666], [-3.778, -2.666, -5.67], [-6.291, -5.338, -4.407], [-5.036, -0.891, -4.406], [-2.518, -4.451, -4.407], [-3.775, -5.337, -4.407], [-5.036, -4.449, -4.407], [-2.517, -0.891, -4.409], [-1.256, -1.781, -4.406], [-3.774, -1.78, -4.408], [-5.036, -3.561, -3.147], [-6.294, -6.231, -3.147], [-2.518, -3.561, -3.147], [-3.777, -6.231, -3.147], [-2.518, 0.0, -3.147], [-3.777, -2.67, -3.147], [0.0, 0.0, -3.147], [-1.259, -2.67, -3.147], [-3.777, -1.78, -1.888], [-5.036, -4.451, -1.888], [-1.259, -1.78, -1.888], [-2.518, -4.451, -1.888], [-3.777, -5.341, -1.888], [-2.518, -0.89, -1.888], [-6.294, -5.341, -1.888], [-5.036, -0.89, -1.888], [-2.518, 0.0, -0.629], [-3.777, -2.67, -0.629], [0.0, 0.0, -0.629], [-1.259, -2.67, -0.629], [-2.518, -3.561, -0.629], [-3.777, -6.231, -0.629], [-5.036, -3.561, -0.629], [-6.294, -6.231, -0.629], [-3.777, -5.341, 0.629], [-2.518, -0.89, 0.629], [-6.294, -5.341, 0.629], [-5.036, -0.89, 0.629], [-1.259, -1.78, 0.629], [-2.518, -4.451, 0.629], [-3.777, -1.78, 0.629], [-5.036, -4.451, 0.629], [-2.518, -3.561, 1.888], [-3.777, -6.231, 1.888], [-5.036, -3.561, 1.888], [-6.294, -6.231, 1.888], [0.0, 0.0, 1.888], [-1.259, -2.67, 1.888], [-2.518, 0.0, 1.888], [-3.777, -2.67, 1.888], [-1.259, -1.78, 3.147], [-2.518, -4.451, 3.147], [-3.777, -1.78, 3.147], [-5.036, -4.451, 3.147], [-6.294, -5.341, 3.147], [-5.036, -0.89, 3.147], [-3.777, -5.341, 3.147], [-2.518, -0.89, 3.147], [-2.516, -7.12, 4.408], [-5.034, -7.119, 4.41], [-2.517, -3.56, 4.406], [-5.035, -3.559, 4.409], [-3.779, -2.671, 4.407], [-1.262, -2.671, 4.408], [-3.778, -6.232, 4.406], [-6.296, -6.232, 4.407], [-5.036, -0.889, 5.667], [-2.52, -4.45, 5.665], [-2.518, -0.889, 5.668], [-5.039, -4.451, 5.666], [-3.777, -5.343, 5.664], [-1.256, -1.782, 5.667], [-3.774, -1.782, 5.666], [-6.294, -5.342, 5.666], [-3.777, -2.669, 6.925], [-6.294, -6.229, 6.926], [-2.517, -3.56, 6.923], [-2.517, -0.0, 6.926], [0.001, 0.0, 6.925], [-3.778, -6.227, 6.926], [-5.036, -3.56, 6.924], [-1.261, -2.669, 6.927], [-2.517, -4.452, 8.187], [-6.295, -5.333, 8.188], [-5.036, -0.893, 8.187], [-3.777, -1.778, 8.188], [-3.776, -5.334, 8.189], [-2.52, -0.893, 8.188], [-5.036, -4.452, 8.19], [-1.26, -1.776, 8.189], [-6.296, -6.249, 9.418], [-2.517, -3.544, 9.419], [-2.52, -7.102, 9.416], [-3.776, -2.694, 9.412], [-3.777, -6.247, 9.419], [-5.036, -7.099, 9.416], [-5.034, -3.544, 9.422], [-1.258, -2.694, 9.413], [-6.296, -5.658, 10.342], [-3.779, -5.656, 10.337], [-3.772, -2.1, 10.329], [-5.037, -0.568, 10.336], [-2.521, -4.137, 10.338], [-2.518, -0.562, 10.338], [-5.03, -4.139, 10.339], [-1.26, -2.1, 10.333], [-6.335, -6.132, 13.124], [-1.301, -1.391, 13.122], [-3.823, -3.764, 13.127], [-3.82, -6.136, 13.326], [-3.82, -1.389, 13.325], [-6.336, -3.762, 13.327], [-5.078, -0.202, 14.914], [-2.561, -2.576, 14.915], [-2.561, -4.949, 14.91], [-2.56, -0.202, 14.909], [-5.078, -2.575, 14.912], [-5.078, -4.949, 14.92], [-6.338, -6.138, 16.648], [-3.818, -3.762, 16.649], [-1.302, -1.388, 16.648], [-3.819, -6.136, 16.699], [-6.338, -3.762, 16.699], [-3.819, -1.389, 16.699], [-2.561, -0.202, 18.399], [-2.561, -4.95, 18.4], [-5.079, -2.576, 18.399], [-5.078, -4.949, 18.398], [-2.56, -2.576, 18.399], [-5.078, -0.202, 18.399], [-6.336, -6.136, 20.138], [-3.82, -3.763, 20.138], [-1.302, -1.389, 20.138], [-3.82, -6.136, 20.138], [-6.337, -3.763, 20.138], [-3.82, -1.389, 20.138], [-2.561, -0.202, 21.878], [-2.561, -4.949, 21.875], [-5.078, -2.576, 21.877], [-5.078, -4.95, 21.879], [-2.561, -2.576, 21.877], [-5.079, -0.202, 21.877], [-6.341, -6.136, 23.628], [-3.817, -3.763, 23.628], [-1.302, -1.389, 23.628], [-3.819, -6.136, 23.578], [-6.338, -3.763, 23.578], [-3.82, -1.389, 23.578]]}}, {"contact_face": "(110)", "contact_strains_percent": [2.8, 2.8], "area_angstrom2": 35.9, "formula": "C128H16Ni32Si12", "electron_barrier_eV": 4.87, "hole_barrier_eV": 0.43, "interface_energy_J_per_m2": 1.08, "k_mesh": [6, 6, 1], "largest_force_eV_per_angstrom": 0.195, "relaxation_settled": true, "thickest_mixed_layer_angstrom": 0.0, "contact_atoms": 44, "contact_atoms_over_3.6_angstrom_from_the_semiconductors": 41, "structure_from_the_learned_potential": {"lattice_angstrom": [[5.035, 3.561, 0.0], [-5.035, 3.561, 0.0], [-1.289, -1.729, 37.78]], "species": ["Ni", "Ni", "Si", "Si", "Ni", "Ni", "Ni", "Ni", "Si", "Si", "Ni", "Ni", "H", "H", "H", "H", "H", "H", "H", "H", "C", "C", "C", "C", "C", "C", "C", "C", "C", "C", "C", "C", "C", "C", "C", "C", "C", "C", "C", "C", "C", "C", "C", "C", "C", "C", "C", "C", "C", "C", "C", "C", "C", "C", "C", "C", "C", "C", "C", "C", "C", "C", "C", "C", "C", "C", "C", "C", "C", "C", "C", "C", "C", "C", "C", "C", "C", "C", "C", "C", "C", "C", "C", "C", "C", "C", "C", "C", "C", "C", "C", "C", "C", "C", "C", "C", "C", "C", "C", "C", "C", "C", "C", "C", "C", "C", "C", "C", "C", "C", "C", "C", "C", "C", "C", "C", "C", "C", "C", "C", "C", "C", "C", "C", "C", "C", "C", "C", "C", "C", "C", "C", "C", "C", "C", "C", "C", "C", "C", "C", "C", "C", "C", "C", "C", "C", "C", "C", "H", "H", "H", "H", "H", "H", "H", "H", "Ni", "Ni", "Si", "Si", "Ni", "Ni", "Ni", "Ni", "Si", "Si", "Ni", "Ni", "Ni", "Ni", "Ni", "Ni", "Si", "Si", "Ni", "Ni", "Ni", "Ni", "Ni", "Ni", "Si", "Si", "Ni", "Ni", "Ni", "Ni", "Ni", "Ni"], "cartesian_positions_angstrom": [[2.538, 3.347, -15.339], [-2.498, 3.347, -15.339], [0.024, 3.348, -15.271], [0.024, 6.908, -15.271], [1.298, 5.127, -13.997], [1.298, 1.567, -13.997], [-1.264, 1.566, -13.995], [-1.264, 5.127, -13.995], [2.534, 3.348, -13.054], [-2.502, 3.348, -13.054], [0.015, 3.346, -12.974], [0.015, 6.907, -12.974], [-1.267, 4.779, -10.327], [0.003, 6.809, -10.331], [0.002, 3.245, -10.332], [-1.259, 1.216, -10.333], [2.515, 3.254, -10.31], [1.266, 1.215, -10.33], [1.258, 4.778, -10.335], [-2.514, 3.248, -10.324], [-1.261, 5.364, -9.403], [-1.26, 1.801, -9.408], [-0.002, 6.215, -9.405], [1.258, 1.802, -9.407], [-0.001, 2.654, -9.405], [1.258, 5.362, -9.41], [2.516, 2.652, -9.396], [-2.517, 2.655, -9.404], [0.002, 0.008, -8.178], [-3.776, 4.452, -8.179], [-0.0, 3.571, -8.18], [3.777, 4.448, -8.181], [2.518, 3.565, -8.173], [1.261, 4.452, -8.178], [-1.261, 4.452, -8.176], [-2.518, 3.565, -8.178], [-0.003, 6.233, -6.919], [-1.26, 5.342, -6.916], [2.516, 2.67, -6.917], [-0.002, 2.672, -6.923], [-2.521, 2.671, -6.92], [1.255, 5.344, -6.92], [1.256, 1.782, -6.92], [-1.261, 1.782, -6.924], [-0.002, 7.123, -5.66], [0.0, 3.562, -5.662], [-2.518, 3.562, -5.662], [3.777, 4.451, -5.665], [1.259, 4.451, -5.663], [-1.259, 4.45, -5.66], [2.519, 3.562, -5.659], [-3.778, 4.45, -5.664], [-1.258, 1.78, -4.403], [1.259, 5.344, -4.405], [0.001, 2.67, -4.404], [-2.516, 2.673, -4.404], [-0.001, 6.233, -4.404], [2.522, 2.671, -4.404], [-1.256, 5.341, -4.403], [1.262, 1.782, -4.406], [-2.518, 3.561, -3.147], [1.259, 4.451, -3.147], [0.0, 0.0, -3.147], [-1.259, 4.451, -3.147], [0.0, 3.561, -3.147], [-1.259, 0.89, -3.147], [2.518, 3.561, -3.147], [1.259, 0.89, -3.147], [-1.259, 5.341, -1.888], [-2.518, 2.67, -1.888], [1.259, 1.78, -1.888], [0.0, 6.231, -1.888], [1.259, 5.341, -1.888], [0.0, 2.67, -1.888], [-1.259, 1.78, -1.888], [2.518, 2.67, -1.888], [0.0, 0.0, -0.629], [-1.259, 4.451, -0.629], [2.518, 3.561, -0.629], [1.259, 0.89, -0.629], [-2.518, 3.561, -0.629], [1.259, 4.451, -0.629], [0.0, 3.561, -0.629], [-1.259, 0.89, -0.629], [1.259, 1.78, 0.629], [0.0, 6.231, 0.629], [-1.259, 1.78, 0.629], [2.518, 2.67, 0.629], [-1.259, 5.341, 0.629], [-2.518, 2.67, 0.629], [1.259, 5.341, 0.629], [0.0, 2.67, 0.629], [2.518, 3.561, 1.888], [1.259, 0.89, 1.888], [0.0, 3.561, 1.888], [-1.259, 0.89, 1.888], [0.0, 0.0, 1.888], [-1.259, 4.451, 1.888], [-2.518, 3.561, 1.888], [1.259, 4.451, 1.888], [-1.259, 1.78, 3.147], [2.518, 2.67, 3.147], [1.259, 5.341, 3.147], [0.0, 2.67, 3.147], [1.259, 1.78, 3.147], [0.0, 6.231, 3.147], [-1.259, 5.341, 3.147], [-2.518, 2.67, 3.147], [1.254, 4.451, 4.404], [-1.263, 4.452, 4.405], [2.514, 3.563, 4.402], [-2.518, 3.558, 4.407], [-0.004, 3.562, 4.403], [-3.772, 4.453, 4.406], [3.778, 4.446, 4.402], [0.005, 0.001, 4.404], [1.259, 5.344, 5.662], [-0.001, 6.232, 5.663], [2.52, 2.67, 5.66], [-1.258, 5.341, 5.664], [-1.257, 1.782, 5.658], [-2.516, 2.669, 5.665], [0.001, 2.673, 5.662], [1.259, 1.784, 5.665], [2.517, 3.56, 6.919], [1.259, 4.451, 6.918], [0.0, 7.123, 6.921], [0.001, 3.561, 6.922], [-2.516, 3.56, 6.924], [-1.258, 4.45, 6.922], [3.775, 4.451, 6.916], [1.261, 0.888, 6.92], [-2.518, 2.664, 8.181], [2.516, 2.668, 8.178], [-1.26, 5.346, 8.178], [0.002, 2.664, 8.179], [-1.259, 1.781, 8.176], [1.258, 5.342, 8.179], [1.261, 1.78, 8.181], [0.0, 6.228, 8.179], [-1.256, 4.432, 9.402], [-3.778, 4.431, 9.409], [3.78, 4.432, 9.402], [1.261, 4.428, 9.407], [0.0, 3.577, 9.408], [-2.516, 3.582, 9.406], [2.523, 3.58, 9.409], [-0.0, 0.018, 9.407], [-1.257, 5.027, 10.319], [-1.254, 1.466, 10.32], [-0.002, 2.991, 10.331], [1.265, 5.019, 10.334], [1.256, 1.466, 10.332], [2.525, 2.991, 10.331], [-2.517, 2.994, 10.327], [-0.001, 6.549, 10.328], [1.252, 1.619, 12.984], [1.252, 5.18, 12.985], [-1.27, 1.621, 13.067], [-1.271, 5.182, 13.067], [-0.032, 3.4, 14.004], [-0.032, 6.961, 14.004], [2.529, 3.4, 14.009], [-2.507, 3.4, 14.009], [1.256, 1.621, 15.282], [1.256, 5.181, 15.282], [-1.265, 1.62, 15.35], [-1.265, 5.18, 15.35], [0.003, 6.96, 16.47], [0.003, 3.399, 16.47], [-2.531, 3.399, 16.474], [2.504, 3.399, 16.474], [-1.263, 1.62, 17.723], [-1.263, 5.18, 17.723], [1.251, 1.619, 17.68], [1.251, 5.18, 17.68], [2.508, 3.399, 18.897], [-2.527, 3.399, 18.897], [-0.009, 6.96, 18.894], [-0.009, 3.399, 18.894], [1.253, 5.18, 20.069], [1.253, 1.619, 20.069], [-1.268, 1.619, 20.112], [-1.268, 5.179, 20.112], [-0.017, 3.398, 21.318], [-0.017, 6.959, 21.318], [2.518, 3.398, 21.321], [-2.517, 3.398, 21.321]]}, "structure_relaxed_in_r2scan": {"lattice_angstrom": [[5.035, 3.561, 0.0], [-5.035, 3.561, 0.0], [-1.282, -1.724, 37.736]], "species": ["Ni", "Ni", "Si", "Si", "Ni", "Ni", "Ni", "Ni", "Si", "Si", "Ni", "Ni", "H", "H", "H", "H", "H", "H", "H", "H", "C", "C", "C", "C", "C", "C", "C", "C", "C", "C", "C", "C", "C", "C", "C", "C", "C", "C", "C", "C", "C", "C", "C", "C", "C", "C", "C", "C", "C", "C", "C", "C", "C", "C", "C", "C", "C", "C", "C", "C", "C", "C", "C", "C", "C", "C", "C", "C", "C", "C", "C", "C", "C", "C", "C", "C", "C", "C", "C", "C", "C", "C", "C", "C", "C", "C", "C", "C", "C", "C", "C", "C", "C", "C", "C", "C", "C", "C", "C", "C", "C", "C", "C", "C", "C", "C", "C", "C", "C", "C", "C", "C", "C", "C", "C", "C", "C", "C", "C", "C", "C", "C", "C", "C", "C", "C", "C", "C", "C", "C", "C", "C", "C", "C", "C", "C", "C", "C", "C", "C", "C", "C", "C", "C", "C", "C", "C", "C", "H", "H", "H", "H", "H", "H", "H", "H", "Ni", "Ni", "Si", "Si", "Ni", "Ni", "Ni", "Ni", "Si", "Si", "Ni", "Ni", "Ni", "Ni", "Ni", "Ni", "Si", "Si", "Ni", "Ni", "Ni", "Ni", "Ni", "Ni", "Si", "Si", "Ni", "Ni", "Ni", "Ni", "Ni", "Ni"], "cartesian_positions_angstrom": [[2.534, 3.344, -15.33], [-2.502, 3.344, -15.33], [0.016, 3.345, -15.254], [0.016, 6.905, -15.255], [1.296, 5.125, -13.977], [1.296, 1.564, -13.977], [-1.265, 1.564, -13.976], [-1.265, 5.125, -13.976], [2.533, 3.344, -13.07], [-2.502, 3.344, -13.07], [0.016, 3.345, -12.934], [0.016, 6.905, -12.934], [-1.25, 4.769, -10.335], [0.01, 6.808, -10.339], [-0.002, 3.247, -10.343], [-1.258, 1.206, -10.326], [2.522, 3.248, -10.334], [1.265, 1.207, -10.334], [1.264, 4.767, -10.329], [-2.509, 3.255, -10.325], [-1.256, 5.36, -9.419], [-1.258, 1.803, -9.413], [0.003, 6.214, -9.415], [1.262, 1.8, -9.418], [0.001, 2.655, -9.419], [1.262, 5.363, -9.415], [2.521, 2.654, -9.416], [-2.515, 2.655, -9.411], [0.003, 0.01, -8.187], [-3.773, 4.448, -8.187], [0.006, 3.568, -8.189], [3.78, 4.449, -8.184], [2.524, 3.567, -8.184], [1.266, 4.448, -8.186], [-1.254, 4.448, -8.188], [-2.514, 3.568, -8.184], [0.002, 6.235, -6.924], [-1.257, 5.342, -6.924], [2.519, 2.671, -6.923], [0.0, 2.672, -6.925], [-2.516, 2.673, -6.922], [1.26, 5.342, -6.923], [1.259, 1.78, -6.923], [-1.258, 1.781, -6.922], [0.001, 7.122, -5.665], [0.002, 3.56, -5.666], [-2.516, 3.56, -5.663], [3.778, 4.451, -5.666], [1.259, 4.451, -5.665], [-1.257, 4.45, -5.667], [2.518, 3.563, -5.666], [-3.775, 4.45, -5.665], [-1.256, 1.781, -4.407], [1.261, 5.339, -4.407], [0.005, 2.669, -4.407], [-2.516, 2.668, -4.405], [0.003, 6.229, -4.407], [2.519, 2.669, -4.408], [-1.257, 5.339, -4.408], [1.262, 1.778, -4.407], [-2.518, 3.561, -3.147], [1.259, 4.451, -3.147], [0.0, 0.0, -3.147], [-1.259, 4.451, -3.147], [0.0, 3.561, -3.147], [-1.259, 0.89, -3.147], [2.518, 3.561, -3.147], [1.259, 0.89, -3.147], [-1.259, 5.341, -1.888], [-2.518, 2.67, -1.888], [1.259, 1.78, -1.888], [0.0, 6.231, -1.888], [1.259, 5.341, -1.888], [0.0, 2.67, -1.888], [-1.259, 1.78, -1.888], [2.518, 2.67, -1.888], [0.0, 0.0, -0.629], [-1.259, 4.451, -0.629], [2.518, 3.561, -0.629], [1.259, 0.89, -0.629], [-2.518, 3.561, -0.629], [1.259, 4.451, -0.629], [0.0, 3.561, -0.629], [-1.259, 0.89, -0.629], [1.259, 1.78, 0.629], [0.0, 6.231, 0.629], [-1.259, 1.78, 0.629], [2.518, 2.67, 0.629], [-1.259, 5.341, 0.629], [-2.518, 2.67, 0.629], [1.259, 5.341, 0.629], [0.0, 2.67, 0.629], [2.518, 3.561, 1.888], [1.259, 0.89, 1.888], [0.0, 3.561, 1.888], [-1.259, 0.89, 1.888], [0.0, 0.0, 1.888], [-1.259, 4.451, 1.888], [-2.518, 3.561, 1.888], [1.259, 4.451, 1.888], [-1.259, 1.78, 3.147], [2.518, 2.67, 3.147], [1.259, 5.341, 3.147], [0.0, 2.67, 3.147], [1.259, 1.78, 3.147], [0.0, 6.231, 3.147], [-1.259, 5.341, 3.147], [-2.518, 2.67, 3.147], [1.258, 4.451, 4.407], [-1.26, 4.45, 4.407], [2.516, 3.56, 4.407], [-2.52, 3.562, 4.407], [-0.001, 3.56, 4.407], [-3.78, 4.452, 4.409], [3.774, 4.451, 4.408], [-0.003, -0.0, 4.407], [1.259, 5.34, 5.665], [0.002, 6.23, 5.666], [2.518, 2.669, 5.665], [-1.257, 5.341, 5.666], [-1.26, 1.779, 5.667], [-2.519, 2.671, 5.665], [-0.003, 2.67, 5.666], [1.257, 1.783, 5.667], [2.517, 3.557, 6.924], [1.259, 4.451, 6.924], [-0.001, 7.12, 6.924], [0.0, 3.559, 6.924], [-2.518, 3.561, 6.924], [-1.258, 4.452, 6.924], [3.776, 4.451, 6.925], [1.257, 0.892, 6.924], [-2.519, 2.67, 8.188], [2.517, 2.664, 8.187], [-1.26, 5.347, 8.186], [-0.004, 2.663, 8.186], [-1.263, 1.785, 8.186], [1.259, 5.347, 8.189], [1.258, 1.784, 8.19], [-0.001, 6.228, 8.188], [-1.258, 4.432, 9.413], [-3.775, 4.431, 9.422], [3.775, 4.43, 9.413], [1.258, 4.429, 9.415], [-0.002, 3.577, 9.415], [-2.515, 3.579, 9.421], [2.517, 3.576, 9.416], [0.0, 0.018, 9.421], [-1.259, 5.032, 10.327], [-1.26, 1.466, 10.329], [-0.004, 2.98, 10.33], [1.261, 5.025, 10.337], [1.262, 1.46, 10.348], [2.521, 2.984, 10.333], [-2.514, 2.99, 10.339], [0.0, 6.549, 10.339], [1.252, 1.62, 12.941], [1.252, 5.18, 12.941], [-1.267, 1.619, 13.076], [-1.267, 5.18, 13.076], [-0.03, 3.4, 13.983], [-0.03, 6.96, 13.983], [2.532, 3.4, 13.984], [-2.504, 3.4, 13.984], [1.252, 1.62, 15.262], [1.252, 5.181, 15.262], [-1.266, 1.62, 15.336], [-1.266, 5.18, 15.336], [0.003, 6.961, 16.441], [0.003, 3.4, 16.441], [-2.534, 3.4, 16.442], [2.502, 3.4, 16.442], [-1.266, 1.62, 17.714], [-1.266, 5.181, 17.714], [1.252, 1.62, 17.657], [1.252, 5.181, 17.657], [2.51, 3.401, 18.872], [-2.526, 3.401, 18.872], [-0.008, 6.961, 18.871], [-0.008, 3.401, 18.871], [1.252, 5.181, 20.03], [1.252, 1.621, 20.03], [-1.266, 1.62, 20.087], [-1.266, 5.181, 20.087], [-0.016, 3.401, 21.301], [-0.016, 6.961, 21.301], [2.52, 3.401, 21.302], [-2.515, 3.401, 21.302]]}}, {"contact_face": "(110)", "contact_strains_percent": [2.8, 2.8], "area_angstrom2": 53.8, "formula": "C192H24Ni48Si18", "electron_barrier_eV": 4.87, "hole_barrier_eV": 0.43, "interface_energy_J_per_m2": 1.08, "k_mesh": [4, 4, 1], "largest_force_eV_per_angstrom": 0.258, "relaxation_settled": true, "thickest_mixed_layer_angstrom": 0.0, "contact_atoms": 66, "contact_atoms_over_3.6_angstrom_from_the_semiconductors": 66, "structure_from_the_learned_potential": {"lattice_angstrom": [[5.035, 3.561, 0.0], [-5.035, 7.121, 0.0], [0.459, -4.218, 37.848]], "species": ["Ni", "Ni", "Ni", "Si", "Si", "Si", "Ni", "Ni", "Ni", "Ni", "Ni", "Ni", "Si", "Si", "Si", "Ni", "Ni", "Ni", "H", "H", "H", "H", "H", "H", "H", "H", "H", "H", "H", "H", "C", "C", "C", "C", "C", "C", "C", "C", "C", "C", "C", "C", "C", "C", "C", "C", "C", "C", "C", "C", "C", "C", "C", "C", "C", "C", "C", "C", "C", "C", "C", "C", "C", "C", "C", "C", "C", "C", "C", "C", "C", "C", "C", "C", "C", "C", "C", "C", "C", "C", "C", "C", "C", "C", "C", "C", "C", "C", "C", "C", "C", "C", "C", "C", "C", "C", "C", "C", "C", "C", "C", "C", "C", "C", "C", "C", "C", "C", "C", "C", "C", "C", "C", "C", "C", "C", "C", "C", "C", "C", "C", "C", "C", "C", "C", "C", "C", "C", "C", "C", "C", "C", "C", "C", "C", "C", "C", "C", "C", "C", "C", "C", "C", "C", "C", "C", "C", "C", "C", "C", "C", "C", "C", "C", "C", "C", "C", "C", "C", "C", "C", "C", "C", "C", "C", "C", "C", "C", "C", "C", "C", "C", "C", "C", "C", "C", "C", "C", "C", "C", "C", "C", "C", "C", "C", "C", "C", "C", "C", "C", "C", "C", "C", "C", "C", "C", "C", "C", "C", "C", "C", "C", "C", "C", "C", "C", "C", "C", "C", "C", "C", "C", "C", "C", "C", "C", "C", "C", "C", "C", "C", "C", "H", "H", "H", "H", "H", "H", "H", "H", "H", "H", "H", "H", "Ni", "Ni", "Ni", "Si", "Si", "Si", "Ni", "Ni", "Ni", "Ni", "Ni", "Ni", "Si", "Si", "Si", "Ni", "Ni", "Ni", "Ni", "Ni", "Ni", "Ni", "Ni", "Ni", "Ni", "Ni", "Ni", "Si", "Si", "Si", "Ni", "Ni", "Ni", "Ni", "Ni", "Ni", "Ni", "Ni", "Ni", "Si", "Si", "Si", "Ni", "Ni", "Ni", "Ni", "Ni", "Ni"], "cartesian_positions_angstrom": [[0.715, 9.363, -15.391], [2.393, 3.429, -15.389], [-0.964, 4.615, -15.389], [3.236, 5.803, -15.324], [-0.121, 6.989, -15.324], [1.558, 1.056, -15.323], [-1.378, 8.791, -14.046], [-2.229, 6.377, -14.047], [1.981, 7.606, -14.044], [0.303, 2.856, -14.045], [4.483, 4.001, -14.044], [1.124, 5.19, -14.047], [0.713, 9.365, -13.107], [2.392, 3.432, -13.103], [-0.966, 4.619, -13.103], [3.23, 5.803, -13.034], [-0.124, 6.992, -13.028], [1.551, 1.053, -13.027], [0.002, 6.8, -10.332], [-2.51, 6.8, -10.337], [2.52, 6.806, -10.328], [1.285, 1.206, -10.337], [-1.249, 8.335, -10.333], [0.002, 3.236, -10.34], [1.258, 8.33, -10.327], [3.794, 4.77, -10.332], [1.268, 4.766, -10.332], [0.007, 10.368, -10.327], [-1.254, 4.762, -10.321], [2.522, 3.246, -10.325], [2.526, 6.212, -9.409], [-2.515, 6.214, -9.413], [0.005, 6.21, -9.407], [1.271, 1.799, -9.414], [0.01, 2.652, -9.415], [-1.25, 8.92, -9.408], [-1.248, 1.8, -9.41], [1.265, 5.357, -9.412], [-3.773, 5.357, -9.405], [0.007, 9.775, -9.409], [2.528, 2.654, -9.406], [-1.256, 5.36, -9.405], [2.524, 7.125, -8.182], [-1.25, 8.006, -8.181], [-2.51, 7.125, -8.184], [3.782, 4.448, -8.18], [-3.768, 8.008, -8.184], [1.264, 4.445, -8.18], [0.009, 7.125, -8.181], [0.007, 3.559, -8.183], [-1.251, 4.446, -8.178], [2.524, 3.563, -8.177], [1.267, 8.007, -8.179], [0.008, 0.004, -8.18], [-1.256, 8.899, -6.922], [1.266, 5.34, -6.921], [0.008, 2.67, -6.923], [-3.772, 5.34, -6.922], [-1.253, 1.781, -6.921], [1.264, 1.777, -6.922], [0.007, 6.231, -6.923], [-2.513, 6.234, -6.923], [-1.253, 5.34, -6.919], [2.524, 6.232, -6.924], [0.002, 9.792, -6.922], [2.522, 2.669, -6.92], [1.262, 8.01, -5.663], [0.003, 7.118, -5.661], [-2.514, 3.558, -5.661], [-2.514, 7.12, -5.66], [2.523, 3.559, -5.663], [1.264, 4.449, -5.663], [-1.255, 8.009, -5.665], [0.004, 3.558, -5.662], [0.002, -0.002, -5.663], [3.78, 4.45, -5.664], [-3.774, 8.01, -5.662], [-1.255, 4.45, -5.661], [0.003, 6.227, -4.403], [0.003, 2.667, -4.403], [2.52, 6.228, -4.404], [-3.775, 5.34, -4.405], [-2.515, 6.228, -4.404], [-1.255, 8.899, -4.407], [2.523, 2.67, -4.405], [0.002, 9.791, -4.403], [-1.256, 1.779, -4.405], [1.262, 5.339, -4.405], [1.265, 1.78, -4.405], [-1.257, 5.34, -4.403], [-2.518, 7.121, -3.147], [1.259, 8.011, -3.147], [2.518, 3.561, -3.147], [-3.777, 8.011, -3.147], [0.0, 3.561, -3.147], [3.777, 4.451, -3.147], [0.0, 7.121, -3.147], [-1.259, 4.451, -3.147], [0.0, 0.0, -3.147], [-1.259, 8.011, -3.147], [-2.518, 3.561, -3.147], [1.259, 4.451, -3.147], [-1.259, 8.902, -1.888], [-2.518, 6.231, -1.888], [3.777, 5.341, -1.888], [2.518, 2.67, -1.888], [1.259, 5.341, -1.888], [0.0, 2.67, -1.888], [-3.777, 5.341, -1.888], [0.0, 6.231, -1.888], [1.259, 1.78, -1.888], [0.0, 9.792, -1.888], [-1.259, 5.341, -1.888], [2.518, 6.231, -1.888], [0.0, 0.0, -0.629], [-1.259, 8.011, -0.629], [0.0, 3.561, -0.629], [3.777, 4.451, -0.629], [-2.518, 3.561, -0.629], [1.259, 4.451, -0.629], [-2.518, 7.121, -0.629], [1.259, 8.011, -0.629], [2.518, 3.561, -0.629], [1.259, 0.89, -0.629], [0.0, 7.121, -0.629], [-1.259, 4.451, -0.629], [1.259, 1.78, 0.629], [0.0, 9.792, 0.629], [1.259, 5.341, 0.629], [0.0, 2.67, 0.629], [-1.259, 5.341, 0.629], [2.518, 6.231, 0.629], [-1.259, 8.902, 0.629], [-2.518, 6.231, 0.629], [-1.259, 1.78, 0.629], [2.518, 2.67, 0.629], [-3.777, 5.341, 0.629], [0.0, 6.231, 0.629], [2.518, 3.561, 1.888], [1.259, 0.89, 1.888], [-2.518, 3.561, 1.888], [1.259, 4.451, 1.888], [0.0, 7.121, 1.888], [-1.259, 4.451, 1.888], [0.0, 0.0, 1.888], [-1.259, 8.011, 1.888], [0.0, 3.561, 1.888], [3.777, 4.451, 1.888], [-2.518, 7.121, 1.888], [1.259, 8.011, 1.888], [-1.259, 1.78, 3.147], [2.518, 2.67, 3.147], [-1.259, 5.341, 3.147], [2.518, 6.231, 3.147], [-3.777, 5.341, 3.147], [0.0, 6.231, 3.147], [1.259, 1.78, 3.147], [0.0, 9.792, 3.147], [1.259, 5.341, 3.147], [0.0, 2.67, 3.147], [-1.259, 8.902, 3.147], [-2.518, 6.231, 3.147], [2.515, 3.56, 4.407], [-0.001, 3.561, 4.406], [1.257, 8.012, 4.404], [1.257, 4.451, 4.406], [-0.001, 7.121, 4.405], [-2.52, 3.562, 4.405], [3.775, 4.45, 4.406], [-2.519, 7.12, 4.403], [-1.26, 8.011, 4.404], [-1.26, 4.45, 4.404], [-0.002, -0.002, 4.403], [-3.778, 8.01, 4.404], [-0.002, 2.672, 5.663], [-3.778, 5.34, 5.663], [2.518, 2.671, 5.664], [1.258, 1.782, 5.664], [3.777, 5.342, 5.663], [-1.263, 8.899, 5.662], [-2.518, 6.232, 5.662], [2.519, 6.232, 5.664], [-0.004, 9.79, 5.663], [-0.001, 6.232, 5.663], [1.259, 5.343, 5.664], [-1.259, 5.341, 5.663], [-1.261, 8.011, 6.919], [1.255, 8.012, 6.924], [3.776, 4.453, 6.923], [-2.52, 7.12, 6.922], [0.001, 3.561, 6.918], [-1.259, 4.452, 6.922], [1.259, 4.452, 6.921], [2.517, 7.122, 6.923], [-3.779, 8.012, 6.924], [5.033, 3.559, 6.922], [-0.003, 7.118, 6.924], [2.517, 3.559, 6.922], [-1.261, 5.343, 8.184], [-0.004, 2.669, 8.177], [-1.26, 8.902, 8.178], [1.258, 5.343, 8.182], [-2.518, 6.229, 8.182], [1.256, 1.784, 8.183], [-1.262, 1.784, 8.184], [-3.778, 5.346, 8.183], [2.515, 6.229, 8.181], [-0.001, 6.226, 8.183], [2.517, 2.668, 8.184], [-0.003, 9.788, 8.181], [0.0, 3.581, 9.404], [-1.26, 7.991, 9.403], [-2.518, 3.579, 9.41], [-1.259, 4.433, 9.412], [-3.778, 7.991, 9.41], [-0.002, 7.14, 9.41], [1.259, 4.432, 9.411], [2.518, 3.579, 9.414], [-0.001, 0.017, 9.413], [3.776, 4.432, 9.414], [-2.518, 7.141, 9.41], [1.256, 7.992, 9.408], [0.008, 2.981, 10.319], [-1.261, 5.021, 10.334], [-1.256, 8.587, 10.319], [2.516, 6.545, 10.329], [1.258, 1.46, 10.331], [1.262, 8.585, 10.327], [2.525, 2.99, 10.335], [-0.002, 10.104, 10.333], [3.78, 5.022, 10.335], [-0.001, 6.552, 10.333], [1.259, 5.021, 10.338], [-2.516, 6.551, 10.336], [1.179, 5.156, 13.004], [-2.182, 6.337, 13.004], [4.532, 3.964, 13.01], [-1.34, 8.715, 13.085], [0.337, 2.78, 13.084], [2.016, 7.526, 13.089], [-3.431, 8.139, 14.021], [-0.928, 4.537, 14.023], [0.749, 9.283, 14.022], [3.283, 5.766, 14.022], [2.425, 3.351, 14.024], [-0.077, 6.952, 14.024], [1.18, 5.15, 15.301], [4.537, 3.964, 15.302], [-2.176, 6.338, 15.301], [-1.342, 8.711, 15.367], [0.337, 2.776, 15.367], [2.016, 7.524, 15.369], [2.438, 3.374, 16.49], [0.76, 9.31, 16.488], [-0.919, 4.562, 16.489], [3.272, 5.732, 16.488], [-3.442, 8.107, 16.488], [-0.085, 6.921, 16.49], [1.176, 5.147, 17.698], [4.533, 3.96, 17.698], [-2.181, 6.333, 17.698], [0.34, 2.774, 17.74], [-1.338, 8.709, 17.741], [2.019, 7.522, 17.741], [-3.44, 8.114, 18.912], [-0.083, 6.926, 18.914], [3.274, 5.74, 18.912], [2.434, 3.367, 18.914], [0.756, 9.3, 18.913], [-0.923, 4.553, 18.913], [0.336, 2.772, 20.129], [-1.343, 8.706, 20.128], [2.014, 7.519, 20.129], [4.536, 3.96, 20.087], [-2.178, 6.333, 20.087], [1.179, 5.146, 20.086], [0.752, 9.291, 21.337], [-0.926, 4.544, 21.336], [2.43, 3.356, 21.339], [-3.439, 8.119, 21.336], [-0.082, 6.934, 21.338], [3.276, 5.746, 21.336]]}, "structure_relaxed_in_r2scan": {"lattice_angstrom": [[5.035, 3.561, 0.0], [-5.035, 7.121, 0.0], [0.463, -4.215, 37.799]], "species": ["Ni", "Ni", "Ni", "Si", "Si", "Si", "Ni", "Ni", "Ni", "Ni", "Ni", "Ni", "Si", "Si", "Si", "Ni", "Ni", "Ni", "H", "H", "H", "H", "H", "H", "H", "H", "H", "H", "H", "H", "C", "C", "C", "C", "C", "C", "C", "C", "C", "C", "C", "C", "C", "C", "C", "C", "C", "C", "C", "C", "C", "C", "C", "C", "C", "C", "C", "C", "C", "C", "C", "C", "C", "C", "C", "C", "C", "C", "C", "C", "C", "C", "C", "C", "C", "C", "C", "C", "C", "C", "C", "C", "C", "C", "C", "C", "C", "C", "C", "C", "C", "C", "C", "C", "C", "C", "C", "C", "C", "C", "C", "C", "C", "C", "C", "C", "C", "C", "C", "C", "C", "C", "C", "C", "C", "C", "C", "C", "C", "C", "C", "C", "C", "C", "C", "C", "C", "C", "C", "C", "C", "C", "C", "C", "C", "C", "C", "C", "C", "C", "C", "C", "C", "C", "C", "C", "C", "C", "C", "C", "C", "C", "C", "C", "C", "C", "C", "C", "C", "C", "C", "C", "C", "C", "C", "C", "C", "C", "C", "C", "C", "C", "C", "C", "C", "C", "C", "C", "C", "C", "C", "C", "C", "C", "C", "C", "C", "C", "C", "C", "C", "C", "C", "C", "C", "C", "C", "C", "C", "C", "C", "C", "C", "C", "C", "C", "C", "C", "C", "C", "C", "C", "C", "C", "C", "C", "C", "C", "C", "C", "C", "C", "H", "H", "H", "H", "H", "H", "H", "H", "H", "H", "H", "H", "Ni", "Ni", "Ni", "Si", "Si", "Si", "Ni", "Ni", "Ni", "Ni", "Ni", "Ni", "Si", "Si", "Si", "Ni", "Ni", "Ni", "Ni", "Ni", "Ni", "Ni", "Ni", "Ni", "Ni", "Ni", "Ni", "Si", "Si", "Si", "Ni", "Ni", "Ni", "Ni", "Ni", "Ni", "Ni", "Ni", "Ni", "Si", "Si", "Si", "Ni", "Ni", "Ni", "Ni", "Ni", "Ni"], "cartesian_positions_angstrom": [[0.711, 9.361, -15.358], [2.389, 3.427, -15.358], [-0.967, 4.614, -15.358], [3.229, 5.801, -15.282], [-0.128, 6.988, -15.28], [1.551, 1.053, -15.28], [-1.381, 8.787, -14.005], [-2.232, 6.376, -14.006], [1.977, 7.601, -14.006], [0.298, 2.853, -14.006], [4.48, 4.001, -14.008], [1.124, 5.189, -14.007], [0.711, 9.362, -13.101], [2.389, 3.426, -13.1], [-0.967, 4.616, -13.1], [3.228, 5.801, -12.981], [-0.127, 6.989, -12.978], [1.548, 1.051, -12.978], [-0.011, 6.791, -10.335], [-2.526, 6.801, -10.332], [2.503, 6.795, -10.332], [1.246, 1.208, -10.338], [-1.269, 8.335, -10.329], [-0.001, 3.246, -10.334], [1.26, 8.332, -10.327], [3.775, 4.769, -10.333], [1.251, 4.771, -10.33], [-0.013, 10.368, -10.328], [-1.265, 4.769, -10.328], [2.512, 3.251, -10.328], [2.513, 6.207, -9.411], [-2.526, 6.212, -9.412], [-0.006, 6.205, -9.408], [1.25, 1.8, -9.415], [-0.004, 2.655, -9.416], [-1.271, 8.924, -9.41], [-1.26, 1.798, -9.413], [1.254, 5.358, -9.41], [-3.785, 5.364, -9.409], [-0.011, 9.773, -9.412], [2.506, 2.655, -9.411], [-1.268, 5.361, -9.408], [2.513, 7.126, -8.183], [-1.266, 8.008, -8.18], [-2.526, 7.127, -8.182], [3.768, 4.447, -8.184], [-3.785, 8.007, -8.186], [1.252, 4.446, -8.179], [-0.007, 7.126, -8.18], [-0.005, 3.564, -8.183], [-1.262, 4.447, -8.178], [2.511, 3.566, -8.182], [1.253, 8.009, -8.179], [-0.01, 0.007, -8.182], [-1.266, 8.905, -6.919], [1.254, 5.341, -6.921], [-0.005, 2.671, -6.921], [-3.781, 5.346, -6.918], [-1.264, 1.781, -6.923], [1.253, 1.779, -6.92], [-0.004, 6.228, -6.921], [-2.521, 6.232, -6.92], [-1.264, 5.344, -6.919], [2.512, 6.229, -6.921], [-0.006, 9.793, -6.922], [2.51, 2.671, -6.921], [1.254, 8.008, -5.667], [-0.004, 7.12, -5.666], [-2.522, 3.56, -5.666], [-2.521, 7.122, -5.664], [2.513, 3.562, -5.663], [1.253, 4.449, -5.665], [-1.262, 8.009, -5.665], [-0.006, 3.561, -5.661], [-0.004, 0.0, -5.663], [3.772, 4.449, -5.666], [-3.78, 8.009, -5.662], [-1.264, 4.449, -5.665], [-0.003, 6.229, -4.407], [-0.0, 2.668, -4.405], [2.514, 6.23, -4.407], [-3.782, 5.34, -4.409], [-2.522, 6.229, -4.406], [-1.261, 8.901, -4.408], [2.517, 2.67, -4.405], [-0.004, 9.79, -4.405], [-1.261, 1.781, -4.408], [1.256, 5.34, -4.407], [1.259, 1.781, -4.405], [-1.261, 5.341, -4.408], [-2.518, 7.121, -3.147], [1.259, 8.011, -3.147], [2.518, 3.561, -3.147], [-3.777, 8.011, -3.147], [0.0, 3.561, -3.147], [3.777, 4.451, -3.147], [0.0, 7.121, -3.147], [-1.259, 4.451, -3.147], [0.0, 0.0, -3.147], [-1.259, 8.011, -3.147], [-2.518, 3.561, -3.147], [1.259, 4.451, -3.147], [-1.259, 8.902, -1.888], [-2.518, 6.231, -1.888], [3.777, 5.341, -1.888], [2.518, 2.67, -1.888], [1.259, 5.341, -1.888], [0.0, 2.67, -1.888], [-3.777, 5.341, -1.888], [0.0, 6.231, -1.888], [1.259, 1.78, -1.888], [0.0, 9.792, -1.888], [-1.259, 5.341, -1.888], [2.518, 6.231, -1.888], [0.0, 0.0, -0.629], [-1.259, 8.011, -0.629], [0.0, 3.561, -0.629], [3.777, 4.451, -0.629], [-2.518, 3.561, -0.629], [1.259, 4.451, -0.629], [-2.518, 7.121, -0.629], [1.259, 8.011, -0.629], [2.518, 3.561, -0.629], [1.259, 0.89, -0.629], [0.0, 7.121, -0.629], [-1.259, 4.451, -0.629], [1.259, 1.78, 0.629], [0.0, 9.792, 0.629], [1.259, 5.341, 0.629], [0.0, 2.67, 0.629], [-1.259, 5.341, 0.629], [2.518, 6.231, 0.629], [-1.259, 8.902, 0.629], [-2.518, 6.231, 0.629], [-1.259, 1.78, 0.629], [2.518, 2.67, 0.629], [-3.777, 5.341, 0.629], [0.0, 6.231, 0.629], [2.518, 3.561, 1.888], [1.259, 0.89, 1.888], [-2.518, 3.561, 1.888], [1.259, 4.451, 1.888], [0.0, 7.121, 1.888], [-1.259, 4.451, 1.888], [0.0, 0.0, 1.888], [-1.259, 8.011, 1.888], [0.0, 3.561, 1.888], [3.777, 4.451, 1.888], [-2.518, 7.121, 1.888], [1.259, 8.011, 1.888], [-1.259, 1.78, 3.147], [2.518, 2.67, 3.147], [-1.259, 5.341, 3.147], [2.518, 6.231, 3.147], [-3.777, 5.341, 3.147], [0.0, 6.231, 3.147], [1.259, 1.78, 3.147], [0.0, 9.792, 3.147], [1.259, 5.341, 3.147], [0.0, 2.67, 3.147], [-1.259, 8.902, 3.147], [-2.518, 6.231, 3.147], [2.516, 3.56, 4.405], [0.0, 3.562, 4.404], [1.258, 8.011, 4.406], [1.259, 4.451, 4.405], [0.0, 7.122, 4.406], [-2.517, 3.562, 4.408], [3.776, 4.448, 4.407], [-2.516, 7.122, 4.406], [-1.258, 8.009, 4.406], [-1.258, 4.45, 4.406], [0.002, 0.001, 4.408], [-3.774, 8.01, 4.408], [0.002, 2.67, 5.662], [-3.775, 5.343, 5.666], [2.517, 2.669, 5.663], [1.259, 1.78, 5.664], [3.778, 5.342, 5.663], [-1.26, 8.902, 5.663], [-2.516, 6.231, 5.665], [2.518, 6.229, 5.665], [-0.001, 9.789, 5.664], [-0.001, 6.231, 5.664], [1.258, 5.342, 5.664], [-1.259, 5.342, 5.663], [-1.258, 8.011, 6.919], [1.257, 8.01, 6.922], [3.776, 4.451, 6.922], [-2.518, 7.124, 6.92], [0.001, 3.56, 6.921], [-1.258, 4.45, 6.919], [1.259, 4.451, 6.921], [2.517, 7.122, 6.922], [-3.776, 8.014, 6.922], [5.037, 3.562, 6.921], [-0.001, 7.122, 6.921], [2.517, 3.56, 6.921], [-1.258, 5.345, 8.181], [-0.001, 2.664, 8.182], [-1.258, 8.906, 8.181], [1.26, 5.343, 8.185], [-2.516, 6.229, 8.185], [1.26, 1.787, 8.184], [-1.26, 1.783, 8.187], [-3.775, 5.346, 8.183], [2.517, 6.228, 8.185], [0.001, 6.226, 8.182], [2.519, 2.667, 8.183], [0.0, 9.79, 8.186], [0.002, 3.576, 9.411], [-1.257, 7.993, 9.41], [-2.515, 3.58, 9.415], [-1.256, 4.431, 9.412], [-3.776, 7.995, 9.414], [0.0, 7.14, 9.413], [1.26, 4.43, 9.416], [2.518, 3.577, 9.415], [0.003, 0.019, 9.418], [3.777, 4.43, 9.418], [-2.518, 7.142, 9.417], [1.26, 7.991, 9.413], [-0.002, 2.98, 10.328], [-1.255, 5.021, 10.331], [-1.256, 8.59, 10.327], [2.523, 6.546, 10.331], [1.264, 1.465, 10.332], [1.256, 8.585, 10.33], [2.521, 2.985, 10.332], [0.008, 10.11, 10.338], [3.777, 5.022, 10.336], [0.004, 6.552, 10.333], [1.263, 5.019, 10.342], [-2.52, 6.554, 10.342], [1.175, 5.149, 12.986], [-2.185, 6.332, 12.986], [4.531, 3.959, 12.989], [-1.344, 8.707, 13.108], [0.336, 2.776, 13.108], [2.014, 7.521, 13.109], [-3.435, 8.134, 14.014], [-0.93, 4.535, 14.014], [0.748, 9.282, 14.016], [3.28, 5.76, 14.014], [2.426, 3.348, 14.015], [-0.079, 6.947, 14.013], [1.175, 5.148, 15.288], [4.532, 3.96, 15.29], [-2.182, 6.334, 15.288], [-1.344, 8.708, 15.366], [0.336, 2.773, 15.366], [2.014, 7.52, 15.366], [2.432, 3.378, 16.48], [0.753, 9.312, 16.48], [-0.925, 4.565, 16.479], [3.274, 5.728, 16.479], [-3.44, 8.102, 16.478], [-0.083, 6.915, 16.478], [1.174, 5.147, 17.693], [4.532, 3.96, 17.693], [-2.183, 6.334, 17.693], [0.336, 2.773, 17.738], [-1.343, 8.707, 17.738], [2.014, 7.52, 17.738], [-3.441, 8.114, 18.903], [-0.084, 6.927, 18.903], [3.273, 5.74, 18.904], [2.433, 3.367, 18.904], [0.755, 9.301, 18.904], [-0.924, 4.553, 18.904], [0.335, 2.773, 20.115], [-1.343, 8.707, 20.114], [2.014, 7.52, 20.115], [4.532, 3.96, 20.07], [-2.182, 6.333, 20.07], [1.175, 5.146, 20.069], [0.756, 9.288, 21.329], [-0.923, 4.54, 21.329], [2.435, 3.354, 21.329], [-3.443, 8.124, 21.328], [-0.086, 6.938, 21.328], [3.271, 5.751, 21.329]]}}], "notes_on_the_results": {"notes": ["at hole barriers under 0.59 eV the Fermi level is inside r²SCAN's own valence band, whose holes may hold the barrier up", "the search could add or remove atoms at the chemical potentials given, as if from a reservoir, and the interface energy includes what that gained; had the two crystals been their only source, with pure elements left over, the same cells would give 1.41 J/m², or less if those elements reacted in turn"]}, "run_times": ["structure search with the learned potential PET-MAD, 3 runs (188 to 282 atoms): 881 to 1,690 s each on 16 vCPUs (AMD EPYC, Intel Xeon).", "r²SCAN relaxation in our DFT code, 3 runs (188 to 282 atoms): 597 to 754 s each on 16 vCPUs (AMD EPYC, Intel Xeon).", "r²SCAN single point in our DFT code, 3 runs (188 to 282 atoms): 674 to 1,927 s each on 16 vCPUs (AMD EPYC, Intel Xeon)."]}